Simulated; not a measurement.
{"formula": "SnO(SO4)", "space_group": "C2/c", "property": "dielectric response", "method": {"name": "r²SCAN perturbation theory, at 0 K", "program": "dft", "known_error": "In our tests against measurements, in r²SCAN, electronic permittivities of main-group and closed-shell compounds were typically 4% too high (65 crystals), and static ones under 20 were 4% off (85, mostly measured at room temperature)."}, "notes": ["The indices and the reflectance, at normal incidence, hold well below the gap and above the vibrations, and the polarisability is by Clausius and Mossotti's relation. A single permittivity is a mean over directions, and the single index and the reflectance follow from the mean electronic permittivity. The principal indices are listed lowest first, and the birefringence is their spread.", "Tensors have x along a and y in the plane of a and b, and a Born tensor is that of the atom at its site's listed position, with a row for each direction of the field. An element's sites are numbered in the structure's order.", "The listed frequencies are harmonic, at Γ and transverse, with each degenerate set given once. Stability away from Γ wasn't calculated.", "The values leave out spin–orbit coupling.", "The remaining notes are on the crystal's structure and ground state.", "The gap in r²SCAN is typically 20 to 30% too narrow, by our tests."], "structure": {"cell": {"a": 6.978, "b": 8.288, "c": 7.085, "beta": 115.76}, "sites": [["Sn", "4a", 0, 0, 0], ["S", "4e", 0, 0.3361, 0.25], ["O", "4e", 0, 0.9103, 0.25], ["O", "8f", 0.0891, 0.2345, 0.1355], ["O", "8f", 0.1696, 0.4394, 0.4004]], "relaxed_in": "r²SCAN", "starting_structure": "a calculated one from the Alexandria database"}, "values": {"static_permittivity": 7.87, "electronic_permittivity": 2.9, "ionic_permittivity": 4.96, "refractive_index": 1.7, "principal_refractive_indices": [1.679, 1.682, 1.75], "birefringence": 0.071, "reflectance_below_the_gap": 0.068, "electronic_polarisability_Å3_per_formula_unit": 8.55, "static_permittivity_tensor": [[8.18, 0, 1.77], [0, 7.63, 0], [1.77, 0, 7.8]], "electronic_permittivity_tensor": [[2.82, 0, -0.02], [0, 2.83, 0], [-0.02, 0, 3.06]], "born_charges_e": [{"site": "Sn", "mean": 4.29, "tensor": [[4.21, -0.64, -0.34], [-1.04, 4.09, 0.5], [0.31, 0.02, 4.57]]}, {"site": "S", "mean": 3.88, "tensor": [[3.73, 0, 1.2], [0, 4.09, 0], [-0.32, 0, 3.81]]}, {"site": "O1", "mean": -1.61, "tensor": [[-1.44, 0, 0.64], [0, -1.14, 0], [0.5, 0, -2.27]]}, {"site": "O2", "mean": -1.57, "tensor": [[-1.25, 0.42, 0.25], [0.59, -2.07, -0.74], [0.49, -0.69, -1.41]]}, {"site": "O3", "mean": -1.7, "tensor": [[-2.0, -0.76, -1.0], [-0.68, -1.45, -0.68], [-0.74, -0.62, -1.64]]}], "infrared_active_frequencies_cm-1": [100, 106, 148, 166, 189, 203, 236, 253, 277, 301, 420, 473, 521, 580, 606, 649, 850, 1027, 1093, 1113, 1115], "permittivity_that_each_adds": [0.12, 0.13, 0.26, 0.6, 0.69, 1.71, 0.22, 0.01, 0.25, 0.17, 0.0, 0.1, 0.01, 0.02, 0.02, 0.03, 0.14, 0.01, 0.12, 0.2, 0.17], "other_optical_frequencies_cm-1": [46, 116, 147, 222, 249, 259, 279, 381, 415, 506, 602, 608, 643, 784, 1034, 1085, 1085, 1155], "highest_polar_longitudinal_frequency_cm-1": 1235}, "ground_state": {"method": "r²SCAN", "program": "dft", "energy_above_hull_meV_per_atom": 24, "magnetic_order": "none"}, "notes_on_the_results": {"notes": ["Of the 4.96 that the ions add to the mean permittivity, 1.71 comes from the vibration at 203 cm⁻¹ (kinetic energy 52% O and 41% Sn), 0.69 from that at 189 cm⁻¹ (49% Sn and 49% O) and 0.60 from that at 166 cm⁻¹ (52% O, 33% Sn and 14% S). The lowest vibration that adds 0.1 or more is at 100 cm⁻¹ (49% O and 49% Sn), and adds 0.12. The polar vibrations' mean frequency, weighted by what each adds and taken over inverse squares, is 197 cm⁻¹.", "The lowest optical vibration's kinetic energy is 91% O, and the highest one's 60% O and 40% S.", "The structure's symmetry forbids piezoelectricity."]}, "run_times": {"this_property": ["r²SCAN DFPT Γ-point phonons, permittivity and Born charges with their ground state (14 atoms, 63 k-points, further k-points of its own for the field's response): 18 s on 16 vCPUs (AMD EPYC)."]}}